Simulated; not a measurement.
{"property": "segregation of a dopant, solute or vacancy to a planar fault", "host": "Ru", "host_structure": "hcp", "fault": "I1 stacking fault on (0 0 0 1)", "guest": "Se on a site of Ru", "series": ["Guests on sites of Ru at the I1 stacking fault on (0 0 0 1) in hcp Ru"], "definition": "A segregation energy is that of the cell with the guest at a site, less that with it at the reference, 10.7 Å from the fault's middle. A negative one means that the fault binds the guest.", "method": "r²SCAN, with plane waves and PAW, in a fixed periodic cell of 132 sites, in which the faults lie 23 Å apart and the guest 9.4 Å from its images. The learned potential PET-MAD, which knows no charge, relaxed 15 starts, with the guest or its neighbours pushed off each site. r²SCAN relaxed every atom, from each ideal site, keeping each start's symmetry. The plane waves faded out smoothly about a cutoff of 450 eV, with Gaussian smearing of 0.2 eV, and energies are taken to zero width. It was relaxed on 4×4×1 k-points, and its energy is on 7×7×2. The DFT code's search for lower electronic states ran on each final structure, on the coarser mesh, and included magnetic ones. PBEsol and RPBE repeated the main sites as single points on r²SCAN's structures, at 360 and 360 eV. The structures were scaled by 0.996 for PBEsol and 1.011 for RPBE, which brings the pure host to that functional's own volume. There is no spin–orbit coupling, and no vibration or temperature. Neighbours are listed out to 3.22 Å, or to 1.22 times the nearest one's distance if that is more.", "known_errors": "No segregation energy has been checked directly. The changes that they imply in an intrinsic fault's energy missed their check against four measured alloys of Cu and Ag, with 5 to 10% of solute: all fell, as measured, but the median error was 75% (8 mJ/m²), and the three of Cu fell too far. Wider or longer cells, or denser k-meshes, moved the energies of ten substitutional solutes in nonmagnetic elemental metals by 0.005 eV (5%) on average, and at most by 0.02. Larger cells weren't tried in compounds. A search with three times the starts and no symmetry changed one of 13 cases drawn at random, none of them an interstitial, by over 0.01 eV. That was Ni in TiN, by 0.06, which can leave its site in several directions. A metal's expansion is an estimate, corrected by the finer mesh's stress and a guessed stiffness, and can differ by 0.05 Å from its relaxed structure's.", "doubts": ["Some of these results are doubtful; see the notes after them."], "segregation_energy_on_the_site_nearest_the_fault's_middle_eV": {"r2SCAN": -0.501, "PBEsol": -0.443, "RPBE": -0.446}, "agreement": "The methods agree on the sign. They span 0.058, or 13% of their mean size.", "sites": [{"height_ang": 0.0, "segregation_energy_eV": {"r2SCAN": -0.501, "PBEsol": -0.443, "RPBE": -0.446}, "r2SCAN": {"without_the_guest": {"stacking": "cubic", "neighbours_ang": "6 Ru at 2.673, 6 Ru at 2.704", "bader_charge_e": -0.01}, "neighbours_ang": "6 Ru at 2.690, 4 Ru at 2.802, 2 Ru at 2.807", "move_off_the_site_ang": 0.0, "bader_charge_e": -0.37, "segregation_on_the_coarser_mesh_eV": -0.512}}, {"height_ang": -2.17, "segregation_energy_eV": {"r2SCAN": -0.355, "PBEsol": -0.326, "RPBE": -0.322}, "r2SCAN": {"without_the_guest": {"stacking": "hexagonal", "neighbours_ang": "3 Ru at 2.622, 3 Ru at 2.673, 6 Ru at 2.704", "bader_charge_e": 0.0}, "neighbours_ang": "2 Ru at 2.686, 1 Ru at 2.693, 3 Ru at 2.732, 4 Ru at 2.746, 2 Ru at 2.750", "move_off_the_site_ang": 0.04, "bader_charge_e": -0.35, "segregation_on_the_coarser_mesh_eV": -0.382}}, {"height_ang": -4.28, "segregation_energy_eV": {"r2SCAN": 0.066}, "r2SCAN": {"without_the_guest": {"stacking": "hexagonal", "neighbours_ang": "3 Ru at 2.622, 3 Ru at 2.643, 6 Ru at 2.704", "bader_charge_e": 0.01}, "neighbours_ang": "3 Ru at 2.641, 3 Ru at 2.698, 2 Ru at 2.742, 2 Ru at 2.748, 2 Ru at 2.755", "move_off_the_site_ang": 0.02, "bader_charge_e": -0.32, "segregation_on_the_coarser_mesh_eV": 0.057}}, {"height_ang": -8.55, "segregation_energy_eV": {"r2SCAN": -0.038}, "r2SCAN": {"without_the_guest": {"stacking": "hexagonal", "neighbours_ang": "3 Ru at 2.641, 3 Ru at 2.649, 6 Ru at 2.704", "bader_charge_e": 0.0}, "neighbours_ang": "2 Ru at 2.674, 3 Ru at 2.682, 1 Ru at 2.697, 2 Ru at 2.740, 2 Ru at 2.754, 2 Ru at 2.765", "move_off_the_site_ang": 0.0, "bader_charge_e": -0.34, "segregation_on_the_coarser_mesh_eV": -0.08}}, {"height_ang": -10.68, "role": "the reference", "stands_at_eV": 0.0, "r2SCAN": {"without_the_guest": {"stacking": "hexagonal", "neighbours_ang": "6 Ru at 2.640, 6 Ru at 2.704", "bader_charge_e": 0.0}, "neighbours_ang": "3 Ru at 2.651, 2 Ru at 2.698, 1 Ru at 2.711, 2 Ru at 2.740, 2 Ru at 2.752, 2 Ru at 2.761", "move_off_the_site_ang": 0.04, "bader_charge_e": -0.34}}], "change_in_the_fault's_energy_for_each_percent_of_those_sites_mJ_per_m2": {"about": "It's an estimate for dilute guests spread at random, with no segregation. One part sums the energies on the 5 atomic planes of Ru nearest the fault, and is uncertain by about 4.8, from the reference alone. The other is from the fault's own stress, as each per cent changes the lattice by +0.064%, taken as alike along all axes.", "r2SCAN": -26.4, "its_parts": {"from_the_sites": -27.3, "from_the_lattice": 0.9}}, "relaxation_volume_at_the_reference_from_the_cell's_pressure_r2SCAN_ang3": 2.6, "clean_fault_r2SCAN": {"energy_mJ_per_m2": 353, "expansion_along_the_normal_ang": 0.04, "volume_for_each_site_ang3": 13.52}, "perfect_crystal_r2SCAN": {"space_group": "P6_3/mmc (194)", "unstrained_cell_to_which_the_indices_refer": {"a_ang": 2.704, "b_ang": 2.704, "c_ang": 4.263, "alpha": 90.0, "beta": 90.0, "gamma": 120.0}, "bulk_modulus_at_fixed_shape_and_sites_GPa": 338}, "structures_r2SCAN": {"about": "The atoms are those nearest the guest, in Å from it, with z along the fault's normal.", "cell_ang": [[8.113, -4.684, 0.0], [0.0, 9.368, 0.0], [-1.352, 0.781, 23.483]], "at_a_height_of_0.0_ang": ["Se 0.000 0.000 0.000", "Ru 0.004 1.571 -2.182", "Ru 1.358 0.789 2.182", "Ru -1.358 -0.789 -2.182", "Ru -0.004 -1.571 2.182", "Ru -1.362 0.786 2.184", "Ru 1.362 -0.786 -2.184", "Ru 2.802 0.002 0.002", "Ru 1.399 -2.427 0.002", "Ru -2.802 -0.002 -0.002", "Ru -1.399 2.427 -0.002", "Ru 1.404 2.431 0.000", "Ru -1.404 -2.431 0.000", "Ru 2.695 -1.556 2.166", "Ru -2.695 1.556 -2.166", "Ru -0.003 3.120 2.167", "Ru 2.703 1.557 -2.167", "Ru -2.703 -1.557 2.167", "Ru 0.003 -3.120 -2.167", "Ru 0.006 -0.003 -4.277", "Ru -0.006 0.003 4.277", "Ru 1.347 -3.900 2.181", "Ru -1.347 3.900 -2.181", "Ru 2.709 -3.124 -2.178", "Ru 4.060 -0.784 -2.178", "Ru -4.060 0.784 2.178", "Ru -2.709 3.124 2.178", "Ru -4.056 -2.342 0.000", "Ru 0.000 4.684 0.000", "Ru -4.056 2.342 0.000"], "at_the_reference": ["Se 0.000 0.000 0.000", "Ru 1.365 0.796 2.129", "Ru -0.007 -1.580 2.129", "Ru -1.372 0.792 2.126", "Ru 1.348 0.799 -2.196", "Ru -0.018 -1.567 -2.196", "Ru -1.377 0.795 -2.196", "Ru 2.740 -0.005 -0.035", "Ru 1.374 -2.370 -0.035", "Ru 1.354 2.396 -0.034", "Ru -1.398 -2.370 -0.034", "Ru -2.761 -0.006 -0.037", "Ru -1.376 2.394 -0.037", "Ru 2.700 -1.559 2.101", "Ru -2.711 -1.559 2.100", "Ru -0.005 3.127 2.100", "Ru 2.689 -1.552 -2.168", "Ru -2.718 -1.553 -2.168", "Ru -0.014 3.131 -2.168", "Ru -0.006 0.003 4.223", "Ru -0.019 0.011 -4.280", "Ru 1.347 -3.904 2.105", "Ru -4.063 0.787 2.104", "Ru -2.713 3.126 2.104", "Ru 4.045 0.791 -2.173", "Ru 1.337 -3.899 -2.173", "Ru 4.041 2.345 -0.035", "Ru -0.011 -4.672 -0.035", "Ru 4.050 -2.338 -0.034", "Ru -2.724 3.134 -2.173"]}, "notes_on_the_results": {"doubts": ["The two farthest sites differ by 0.038 eV, or 8% of the largest energy near the fault, so the reference is that uncertain."]}, "run_times": ["r²SCAN relaxation of the perfect crystal, in the DFT code (2 atoms): 19 s on 8 vCPUs (AMD EPYC).", "r²SCAN relaxation of a fault, with single points of it and of the perfect crystal, in the DFT code (11 atoms): 214 s on 16 vCPUs (AMD EPYC).", "a search of a guest's sites and forms on the learned potential PET-MAD (132 atoms): 56 s on 16 vCPUs (AMD EPYC).", "r²SCAN runs of the wide cell without a guest, in the DFT code, 2 runs (132 atoms): 160 to 324 s each on 16 vCPUs (AMD EPYC).", "r²SCAN relaxation and single point of a guest at one site, in the DFT code, 5 runs (132 atoms): 1,854 to 2,662 s each on 16 vCPUs (AMD EPYC).", "PBEsol search for the perfect crystal's volume, in the DFT code (2 atoms): 7 s on 8 vCPUs (AMD EPYC).", "PBEsol single points on r²SCAN's structures, in the DFT code, 3 runs (132 atoms): 615 to 932 s each on 16 vCPUs (AMD EPYC).", "RPBE search for the perfect crystal's volume, in the DFT code (2 atoms): 9 s on 8 vCPUs (AMD EPYC).", "RPBE single points on r²SCAN's structures, in the DFT code, 3 runs (132 atoms): 516 to 849 s each on 16 vCPUs (AMD EPYC)."]}